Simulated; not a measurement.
{"material": "amorphous SiO₂/largely crystalline HfO₂ with an oxide layer of 75% Nb and 25% Al", "family": "dipole layers between amorphous silica and largely crystalline hafnia", "design": {"dopant": "Nb", "codopant": "Al", "share": 25}, "added_cations_1e14_per_cm2": {"Al": 1.81, "Nb": 5.44}, "method": "Learned potentials made this structure. NEP89 quenched the two films, and PET-MAD relaxed them, and then, with every mass set to 25 u, melted the middle of the stack at 5000 K, held it at 3200 K for 4.5 ps, cooled it to 1400 K in 9 ps and then to 100 K, and relaxed it. r²SCAN at 500 eV (PAW, Γ point, dipole correction) then relaxed it for up to 12 steps, towards 0.12 eV/Å. Atoms tagged 0 stayed where the potentials put them, and those tagged 2 moved as one body. The undoped stacks' and crystalline oxides' values were calculated beforehand in the DFT code, with the same PAW files. A threshold shift is the vacuum step of a blank, which is the same stack with a layer of HfO₂, less this stack's.", "check_against_measurements": "This method missed its check: for six elements, differences between mean shifts were 0.32 V off, where 0.25 was allowed and predicting no change gives 0.44. That supports a large change's direction, and not its size. The other quantities are unchecked. Measured with Al alone, in other stacks: +40 mV for each 10¹⁴/cm² (Suarez-Segovia et al., IEEE Electron Device Letters), and +0.12 V for 0.56 nm of its oxide (Zheng et al., IEEE Transactions on Electron Devices, 2022). No measured shift was compared for Nb.", "limits": "There is no silicon channel, gate metal or fixed charge, and the layer was put at the interface by hand. The potentials have no explicit long-range electrostatics. PET-MAD's energies favour large dipoles more than r²SCAN's do, so it probably exaggerates differences between layers. The slab's free faces can set its gap. The melt's height is fixed by an assumed volume for each oxide, which the added thickness mostly repeats.", "note": "This is one small glass. Its step scatters from glass to glass by 0.6 to 1.2 V, depending on the layer, so only the mean of many is a prediction. A state's shares are as the DFT code divides it among the atoms, and another division would give other shares.", "zero_of_the_shifts": "The blank only adds HfO₂ to HfO₂, which should shift nothing, yet its vacuum step lies 0.26 ± 0.05 V from that of the stack with no layer, for an unknown cause. So the zero of these shifts is unsure by about that much, and those from the blank were mostly more negative than the measured ones. This layer's mean shift is negative from the blank and positive from the stack with no layer, so the calculation doesn't show which way it moves a threshold.", "threshold_shift_of_all_cells_V": {"mean": -0.023, "standard_error": 0.067, "cells": 127, "mean_from_the_stack_with_no_layer": 0.238}, "r2SCAN": {"vacuum_step_hafnia_less_silica_eV": -1.685, "slab_gap_eV": 3.526, "highest_filled_state_shares": {"O": 0.95, "Si": 0.01, "Hf": 0.03, "Nb": 0.01, "Al": 0.0}, "lowest_empty_state_shares": {"O": 0.31, "Si": 0.01, "Hf": 0.02, "Nb": 0.66, "Al": 0.0}, "threshold_shift_V": 0.066, "largest_force_left_eV_per_angstrom": 0.066, "dopants": {"Al": {"effective_coordination_number": 4.92, "oxygen_bond_angstrom": 1.852, "share_of_its_oxygens_on_Si": 0.1, "share_of_its_oxygens_on_Hf": 0.7}, "Nb": {"effective_coordination_number": 4.79, "oxygen_bond_angstrom": 1.928, "share_of_its_oxygens_on_Si": 0.32, "share_of_its_oxygens_on_Hf": 0.4}}, "Si_O_Si_bridges": 43, "oxygens_on_one_Si": 10, "O_O_bonds": 0}, "structure_from_the_learned_potentials": {"cell_angstrom": [10.5, 10.5, 30.0], "elements": "O O O O O O Si Si O Si Si O Si Si O O O Si O O O O O Si O Si O O O O O O Si O O Si Si Si O Si O O O O Si O O O Si O O Si Si Si O Si O O O Si O Si O O O Si O O O Si O O O Hf O Hf O O Hf O O O O O Hf Hf O O O O O O Hf O Hf O O O O Hf O O O O O O Hf Hf Hf Hf O O Hf O O O Hf Hf O O O Hf O O O Hf Hf Hf O Hf O O O Hf Hf O O Hf O O O O O Hf O O O O Nb O Nb O O O O O O Al O Nb O Al O Nb O Nb O O Nb O", "tags": "01001011010111000000111110000110010111011001010100001110001000111111111121122112221212221211211211112221111212112222212221212222212112111211211111111111111111111111111111", "positions_angstrom": [[6.141, 8.973, 7.621], [10.112, 3.89, 12.797], [9.391, 1.949, 9.381], [10.166, 5.298, 6.575], [0.96, 7.814, 10.266], [6.963, 2.756, 8.734], [8.34, 3.21, 9.505], [9.346, 5.607, 16.252], [1.742, 6.793, 5.803], [4.804, 8.905, 10.728], [8.683, 5.002, 7.181], [9.082, 4.046, 16.754], [8.507, 3.808, 12.594], [3.592, 10.032, 13.194], [5.403, 3.307, 6.776], [3.148, 7.397, 7.98], [1.824, 9.548, 8.304], [3.17, 6.574, 6.575], [3.683, 3.306, 8.754], [4.172, 9.455, 9.371], [6.134, 9.719, 11.137], [7.234, 10.449, 13.526], [9.31, 6.725, 11.161], [3.949, 3.383, 10.364], [4.899, 7.365, 10.389], [0.199, 6.823, 6.326], [8.494, 9.266, 6.897], [4.538, 7.1, 5.847], [6.724, 8.22, 5.326], [5.219, 2.546, 11.051], [4.504, 3.451, 13.546], [7.877, 6.436, 6.96], [0.592, 8.653, 8.891], [2.908, 2.733, 11.47], [10.077, 9.801, 9.375], [9.016, 0.388, 9.857], [0.211, 7.398, 11.668], [7.419, 9.641, 12.112], [7.638, 0.006, 9.136], [7.867, 6.526, 11.848], [3.973, 9.327, 14.611], [3.407, 5.007, 6.827], [8.854, 4.558, 8.755], [0.928, 6.216, 12.566], [5.357, 8.448, 6.264], [7.91, 5.302, 12.947], [4.016, 9.436, 6.606], [2.882, 2.008, 18.13], [8.147, 7.855, 6.115], [7.968, 3.675, 6.496], [6.979, 1.038, 6.788], [7.304, 10.127, 7.609], [4.266, 2.349, 12.387], [5.351, 5.878, 10.184], [8.625, 0.016, 11.403], [4.506, 4.257, 7.743], [0.11, 7.644, 7.728], [5.345, 5.358, 8.656], [7.514, 8.021, 12.428], [3.329, 9.028, 8.055], [9.567, 7.525, 5.347], [6.842, 2.643, 7.124], [8.14, 3.467, 11.065], [9.721, 0.583, 13.944], [4.395, 0.914, 13.062], [8.205, 1.118, 14.132], [4.228, 4.918, 10.843], [2.021, 10.331, 12.846], [6.86, 5.919, 10.737], [0.516, 4.993, 13.573], [10.464, 8.665, 12.649], [6.672, 2.921, 17.599], [10.271, 3.562, 24.672], [3.178, 9.13, 19.297], [10.28, 5.221, 21.092], [10.269, 10.252, 23.147], [5.02, 9.134, 22.859], [1.264, 5.058, 19.036], [5.124, 6.782, 20.532], [5.019, 6.412, 22.66], [5.02, 3.882, 22.85], [6.768, 3.563, 24.67], [5.227, 0.636, 18.867], [8.519, 9.138, 22.854], [4.997, 1.602, 20.61], [6.769, 5.001, 23.14], [10.272, 6.368, 24.612], [10.267, 1.119, 24.624], [6.628, 5.294, 21.008], [1.519, 9.132, 22.855], [0.838, 2.82, 19.918], [3.34, 10.456, 20.93], [1.519, 7.66, 24.244], [3.29, 9.807, 17.322], [2.745, 3.682, 19.447], [8.52, 3.887, 22.858], [5.873, 5.884, 18.559], [10.122, 5.533, 14.827], [8.496, 8.281, 18.865], [6.81, 9.381, 19.022], [5.027, 1.161, 22.663], [8.52, 6.415, 22.657], [3.266, 8.808, 24.674], [6.809, 0.03, 20.916], [3.152, 2.434, 20.95], [4.439, 7.716, 16.38], [6.934, 4.116, 19.36], [1.52, 2.413, 24.248], [8.602, 6.848, 20.54], [5.019, 7.662, 24.247], [10.464, 1.815, 17.331], [1.88, 4.263, 14.103], [10.272, 4.999, 23.141], [3.27, 6.366, 24.616], [1.524, 6.41, 22.658], [10.268, 8.81, 24.671], [3.269, 10.247, 23.146], [10.456, 8.248, 18.19], [6.769, 6.369, 24.615], [6.77, 8.811, 24.672], [8.521, 1.167, 22.663], [1.59, 0.53, 17.124], [1.521, 3.88, 22.854], [5.02, 8.352, 19.151], [3.271, 3.56, 24.671], [3.27, 4.998, 23.141], [8.519, 7.665, 24.242], [5.021, 2.415, 24.245], [3.272, 1.118, 24.615], [8.403, 1.289, 20.521], [1.516, 1.16, 22.666], [6.838, 7.869, 20.705], [3.276, 7.708, 20.844], [6.77, 10.253, 23.148], [1.511, 1.09, 20.601], [1.362, 8.242, 14.847], [3.328, 5.193, 20.793], [8.52, 2.414, 24.249], [3.979, 3.355, 16.272], [8.842, 2.98, 19.324], [6.774, 1.12, 24.623], [8.626, 5.37, 19.197], [3.723, 6.329, 13.842], [1.596, 6.534, 20.473], [4.841, 3.33, 19.25], [10.416, 7.716, 20.367], [1.38, 10.246, 19.105], [6.388, 8.863, 17.026], [2.978, 7.358, 15.167], [2.594, 5.829, 16.088], [3.633, 4.548, 14.829], [8.109, 0.615, 18.604], [5.36, 5.446, 15.741], [5.196, 0.8, 16.19], [8.055, 1.342, 15.741], [7.856, 6.337, 16.211], [6.79, 2.605, 20.757], [10.186, 4.256, 19.583], [1.884, 7.676, 18.726], [0.681, 9.888, 14.065], [7.926, 2.584, 13.487], [4.783, 9.542, 16.299], [1.7, 0.576, 15.188], [6.101, 6.686, 16.824], [10.204, 6.583, 17.201], [8.705, 2.184, 17.286], [0.16, 9.607, 16.816], [3.884, 8.967, 12.035], [4.891, 2.109, 17.405], [10.157, 0.35, 21.042]]}, "structure_after_r2SCAN": {"cell_angstrom": [10.5, 10.5, 30.0], "elements": "O O O O O O Si Si O Si Si O Si Si O O O Si O O O O O Si O Si O O O O O O Si O O Si Si Si O Si O O O O Si O O O Si O O Si Si Si O Si O O O Si O Si O O O Si O O O Si O O O Hf O Hf O O Hf O O O O O Hf Hf O O O O O O Hf O Hf O O O O Hf O O O O O O Hf Hf Hf Hf O O Hf O O O Hf Hf O O O Hf O O O Hf Hf Hf O Hf O O O Hf Hf O O Hf O O O O O Hf O O O O Nb O Nb O O O O O O Al O Nb O Al O Nb O Nb O O Nb O", "tags": "01001011010111000000111110000110010111011001010100001110001000111111111121122112221212221211211211112221111212112222212221212222212112111211211111111111111111111111111111", "positions_angstrom": [[6.141, 8.973, 7.621], [10.05, 3.923, 12.791], [9.391, 1.949, 9.381], [10.166, 5.298, 6.575], [0.951, 7.815, 10.268], [6.963, 2.756, 8.734], [8.339, 3.208, 9.499], [9.191, 5.679, 16.226], [1.742, 6.793, 5.803], [4.767, 8.901, 10.74], [8.683, 5.002, 7.181], [8.902, 4.135, 16.752], [8.447, 3.841, 12.576], [3.51, 10.062, 13.196], [5.403, 3.307, 6.776], [3.148, 7.397, 7.98], [1.824, 9.548, 8.304], [3.17, 6.574, 6.575], [3.683, 3.306, 8.754], [4.172, 9.455, 9.371], [6.113, 9.699, 11.119], [7.145, 10.496, 13.505], [9.276, 6.763, 11.155], [3.943, 3.372, 10.361], [4.808, 7.352, 10.427], [0.199, 6.823, 6.326], [8.494, 9.266, 6.897], [4.538, 7.1, 5.847], [6.724, 8.22, 5.326], [5.2, 2.523, 11.062], [4.443, 3.486, 13.521], [7.877, 6.436, 6.96], [0.592, 8.653, 8.891], [2.884, 2.731, 11.45], [10.077, 9.801, 9.375], [9.014, 0.388, 9.859], [0.175, 7.43, 11.664], [7.384, 9.666, 12.11], [7.638, 0.006, 9.136], [7.832, 6.569, 11.843], [3.842, 9.355, 14.623], [3.407, 5.007, 6.827], [8.854, 4.558, 8.755], [0.861, 6.258, 12.595], [5.357, 8.448, 6.264], [7.853, 5.334, 12.929], [4.016, 9.436, 6.606], [2.687, 2.136, 18.082], [8.147, 7.855, 6.115], [7.968, 3.675, 6.496], [6.979, 1.038, 6.788], [7.304, 10.127, 7.609], [4.224, 2.352, 12.383], [5.325, 5.89, 10.182], [8.597, 0.029, 11.401], [4.506, 4.257, 7.743], [0.11, 7.644, 7.728], [5.345, 5.358, 8.656], [7.497, 8.053, 12.457], [3.329, 9.028, 8.055], [9.567, 7.525, 5.347], [6.842, 2.643, 7.124], [8.103, 3.489, 11.049], [9.61, 0.619, 13.968], [4.334, 0.932, 13.086], [8.099, 1.167, 14.129], [4.235, 4.9, 10.844], [1.951, 10.364, 12.839], [6.838, 5.982, 10.715], [0.432, 5.029, 13.583], [10.419, 8.71, 12.623], [6.482, 3.01, 17.604], [10.03, 3.704, 24.66], [2.944, 9.249, 19.302], [10.042, 5.333, 21.075], [10.028, 10.394, 23.134], [4.779, 9.276, 22.847], [1.036, 5.183, 19.02], [4.892, 6.91, 20.524], [4.778, 6.554, 22.648], [4.779, 4.024, 22.838], [6.527, 3.704, 24.657], [5.005, 0.735, 18.874], [8.278, 9.279, 22.841], [4.76, 1.732, 20.598], [6.529, 5.142, 23.128], [10.031, 6.51, 24.599], [10.026, 1.26, 24.611], [6.4, 5.425, 20.992], [1.278, 9.274, 22.842], [0.619, 2.947, 19.887], [3.106, 10.588, 20.927], [1.278, 7.802, 24.231], [3.081, 9.896, 17.322], [2.527, 3.803, 19.403], [8.28, 4.029, 22.845], [5.688, 6.006, 18.527], [10.022, 5.562, 14.831], [8.27, 8.372, 18.85], [6.589, 9.483, 19.037], [4.786, 1.303, 22.65], [8.279, 6.556, 22.645], [3.026, 8.95, 24.661], [6.583, 0.15, 20.913], [2.914, 2.562, 20.912], [4.238, 7.774, 16.443], [6.705, 4.228, 19.348], [1.279, 2.555, 24.236], [8.369, 6.956, 20.519], [4.778, 7.803, 24.234], [10.262, 1.898, 17.339], [1.8, 4.287, 14.083], [10.031, 5.14, 23.128], [3.029, 6.507, 24.603], [1.283, 6.551, 22.645], [10.027, 8.951, 24.658], [3.029, 10.388, 23.133], [10.234, 8.353, 18.166], [6.528, 6.51, 24.602], [6.529, 8.952, 24.66], [8.28, 1.309, 22.65], [1.396, 0.633, 17.089], [1.281, 4.022, 22.841], [4.79, 8.475, 19.157], [3.03, 3.701, 24.658], [3.03, 5.14, 23.128], [8.278, 7.806, 24.23], [4.78, 2.556, 24.232], [3.031, 1.259, 24.602], [8.165, 1.413, 20.516], [1.275, 1.302, 22.653], [6.612, 7.995, 20.697], [3.038, 7.832, 20.842], [6.529, 10.394, 23.135], [1.275, 1.221, 20.585], [1.225, 8.318, 14.885], [3.101, 5.316, 20.769], [8.279, 2.556, 24.237], [3.865, 3.44, 16.229], [8.623, 3.09, 19.322], [6.533, 1.262, 24.61], [8.405, 5.478, 19.177], [3.596, 6.404, 13.828], [1.366, 6.65, 20.455], [4.624, 3.446, 19.229], [10.185, 7.83, 20.358], [1.167, 10.38, 19.091], [6.193, 8.933, 17.027], [2.829, 7.393, 15.181], [2.455, 5.85, 16.062], [3.555, 4.616, 14.762], [7.889, 0.72, 18.602], [5.22, 5.551, 15.7], [5.011, 0.852, 16.205], [7.888, 1.418, 15.729], [7.71, 6.425, 16.152], [6.558, 2.724, 20.744], [9.963, 4.374, 19.557], [1.654, 7.794, 18.722], [0.59, 9.939, 14.048], [7.849, 2.629, 13.47], [4.577, 9.604, 16.318], [1.584, 0.662, 15.163], [5.963, 6.79, 16.797], [10.014, 6.685, 17.18], [8.504, 2.272, 17.286], [-0.02, 9.702, 16.793], [3.85, 9.005, 12.047], [4.705, 2.188, 17.386], [9.923, 0.485, 21.028]]}, "run_times": ["melt and quench of 2 cells with the learned potential PET-MAD, 64 runs (170 atoms): 2,141 to 6,332 s each on 4 vCPUs (AMD EPYC, Intel Xeon).", "r²SCAN relaxation, 128 runs (170 atoms): 119 to 1,205 s each on 16 vCPUs (AMD EPYC, Intel Xeon).", "HSE06 single point, 4 runs (170 atoms): 407 to 812 s each on 16 vCPUs (AMD EPYC)."]}